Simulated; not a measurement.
{"formula": "GaAl7N8", "space_group": "Cm", "property": "point defect", "of": {"defect": "N on Ga's site"}, "method": {"name": "r²SCAN supercell at one k-point, searched from several starting structures in PBEsol, corrected for its size, and set against HSE06's band edges, with the energies of the states that are stable or nearly so from a larger supercell of 128 atoms", "program": "VASP 6.6.1, with our DFT code for the band edges and the permittivity, and pydefect 0.10.1 for the correction", "known_error": "This sort of defect wasn't checked systematically, but donors' levels deeper than 0.1 eV were 0.4 eV from measured ones on average, and anion vacancies' 0.6 eV; formation energies were 0.5 eV off for Schottky and Frenkel pairs, nearly all in halides, and a like calculation of neutral oxygen vacancies was 0.8 eV off; those tests had no larger supercell."}, "notes": ["Charges from +2 to −4 were calculated, in a supercell of 64 atoms whose images lie 9.6 Å apart. There, at one mean-value k-point, away from Γ, VASP relaxed 35 defect structures with PBEsol, and then, with r²SCAN, the best at each charge that the defect held. A relaxation stops, often at its first step in the second functional, once it is predicted to gain under 4 meV more in the first or 8 meV in the second, and that gain is counted. One that runs out of steps may have up to 50 meV left. The size correction (after Kumagai and Oba) uses a static permittivity of 7.9 to 9.2 by axis.", "N₂ is taken as no richer than at 1000 K and 1 bar, and all else is at 0 K.", "The remaining notes are on the crystal's structure and ground state.", "The gap in r²SCAN is typically 20 to 30% too narrow, by our tests."], "caution": "Some of these results are doubtful; see the notes after them.", "structure": {"cell": {"a": 10.018, "b": 6.231, "c": 7.364, "beta": 132.88}, "sites": [["Ga", "2a", 0, 0, 0], ["Al", "2a", 0.0854, 0, 0.6667], ["Al", "2a", 0.5012, 0, 0.0005], ["Al", "2a", 0.5827, 0, 0.666], ["Al", "4b", 0.2511, 0.2502, 0.5007], ["Al", "4b", 0.3348, 0.2494, 0.1681], ["N", "2a", 0.3109, 0, 0.0007], ["N", "2a", 0.3929, 0, 0.6667], ["N", "2a", 0.8053, 0, 1], ["N", "2a", 0.8928, 0, 0.6602], ["N", "4b", 0.0613, 0.2506, 0.5007], ["N", "4b", 0.1471, 0.2547, 0.1709]], "relaxed_in": "r²SCAN", "starting_structure": "an ordered model of a disordered alloy, made by putting other elements into a structure from the Materials Project or the Crystallography Open Database and relaxing it with the learned potential PET-OMat"}, "values": {"host_band_gap_eV": 5.23, "stable_charges": null, "transition_levels": [{"charges": "+2/+1", "above_valence_band_eV": 1.21, "below_conduction_band_eV": 4.02}, {"charges": "+1/0", "above_valence_band_eV": 2.3, "below_conduction_band_eV": 2.92}, {"charges": "0/-1", "above_valence_band_eV": 2.86, "below_conduction_band_eV": 2.37}, {"charges": "-1/-2", "above_valence_band_eV": null, "below_conduction_band_eV": null}, {"charges": "-2/-3", "above_valence_band_eV": null, "below_conduction_band_eV": null}], "formation_energy_with_fermi_level_at_valence_band_top_eV": {"+2": 5.7, "+1": 6.91, "0": 9.21, "-1": 12.07, "-2": null, "-3": 19.6, "-4": 24.97}, "formation_energy_with_fermi_level_in_mid_gap_eV": 9.21, "growth_for_these_energies": {"favours_the_defect": "most", "chemical_potentials_from_elements_at_0_K_eV": {"N": -1.03, "Ga": -0.28}, "in_equilibrium_with": ["N₂ gas at 1000 K and 1 bar", "solid AlN from the Materials Project"]}, "opposite_growth": {"chemical_potentials_from_elements_at_0_K_eV": {"N": -1.31, "Ga": 0.0}, "in_equilibrium_with": ["elemental Ga", "solid AlN from the Materials Project"], "adds_to_formation_energy_eV": 0.55}, "unpaired_electrons": {"+2": 0, "+1": 1, "0": 0, "-1": 1, "-2": 0, "-3": 1}, "capture_of_a_carrier": {"charge_before": -1, "captures": "hole", "zero_phonon_line_eV": 2.86, "relaxation_energy_eV": 1.03, "mean_phonon_energy_meV": 58, "huang_rhys_factor": 17.6, "classical_barrier_to_nonradiative_capture_eV": 0.81, "emission_peak_if_radiative_eV": 1.83, "emission_width_at_300_K_eV": 0.64}}, "ground_state": {"method": "r²SCAN", "program": "our DFT code", "energy_above_hull_meV_per_atom": 3, "magnetic_order": "none"}, "notes_on_the_results": {"notes": ["Aligned by the mean electrostatic potential, HSE06's valence-band top lies 0.65 eV below r²SCAN's, and its conduction-band bottom 0.09 eV above r²SCAN's, whose gap is 4.49 eV with the supercell's settings. Unless it is said below, a deep level stays put while those edges move, so its depth changes by that edge's shift.", "With r²SCAN, VASP also relaxed the states that are stable or nearly so in a larger supercell, of 128 atoms whose images lie 11.8 Å apart, and corrected them likewise. That changed their energies by +0.09 eV at +2, +0.06 eV at +1, +0.07 eV at 0, +0.16 eV at −1, +0.13 eV at −2, +0.09 eV at −3 and +0.19 eV at −4. The results include those changes, while the structures, the relaxation that follows a capture and any other state's energy are the first cell's. Counting from the valence-band top, the first cell alone gave (+2/+1) at 1.24 eV; (+1/0) at 2.29 eV; (0/−1) at 2.77 eV; (−1/−3) at 3.80 eV. Not all of that is settled.", "At a charge of +2, it has 4 N at 1.56 Å, where Ga had 4 N at 1.94 Å. At a charge of +1, with one unpaired electron and 79% of the atoms' spin on two N, it has 3 N at 1.49 Å, where Ga had 4 N at 1.94 Å, and lies 0.3 Å off the site. At a charge of 0, it has 3 N at 1.52 to 1.56 Å, where Ga had 4 N at 1.94 Å, and lies 0.9 Å off the site. At a charge of −1, with one unpaired electron and 68% of the atoms' spin on one N, it has 2 N at 1.47 Å, where Ga had 4 N at 1.94 Å, and lies 1.0 Å off the site. At a charge of −3, with one unpaired electron and 62% of the atoms' spin on one N, it has 1 N at 1.41 Å, where Ga had 4 N at 1.94 Å, and lies 1.4 Å off the site.", "These energies put the crystal 3 meV per atom above its competing phases of other formulas, which is within the functional's error, so it is taken as level with them, which narrows the chemical potentials' range or fixes them.", "At a charge of −1 the defect can capture a hole from the valence-band top, which frees 2.86 eV. The atoms then move, by 4.3 amu^½ Å in mass-weighted distance, and give 1.03 eV to phonons, so the emission peaks at 1.83 eV. Of that relaxation, 0.22 eV is the correction for the cell's size, mostly for the ions' polarisation beyond it. The motion and its forces are only those within the cell. By the forces that set off that motion, the phonons' mean energy is 58 meV, and so the Huang–Rhys factor is 18. That makes the band 0.58 eV wide at half its height in the cold, and 0.64 eV at 300 K. The two states' parabolas cross 0.81 eV up, which is the classical barrier to capture without light. Any error in HSE06's gap passes into these energies. Stiff modes rule the phonons' mean energy, so the Huang–Rhys factor is a lower bound. In our tests in GaN, this method's emission peaks were 0.15 to 0.9 eV too low.", "The closed shell at a charge of −2 came out unstable beside a stable open one, from whose structure it wasn't started. So a lower form or spin of it may have been missed, and its energy and levels aren't settled.", "These numbers aren't settled, and are only for information. The charges that came out stable are +2, +1, 0, −1 and −3. With the Fermi level at the valence-band top, the formation energy came out at 15.95 eV at a charge of −2. Counted from the valence-band top, the runs put the level (−1/−3) at 3.77 eV.", "The size correction reaches 4.5 eV in the first supercell, so the energy at a charge of −3 and −4 is less sure. Its structure at a charge of −2 isn't described here, and may differ by bonds that are broken or made. Only the nearest neighbours are listed, so longer bonds may be left out. HSE06 often makes so wide a gap too narrow, by a few tenths of an eV or, in the widest, by over 2 eV, so levels may lie further from one edge or both than is given, and one just inside the true gap may be missed. The edges' error also passes into the formation energies of charged states, and of those with a shallow or localised carrier."]}, "run_times": {"this_property": ["Our DFT code, r²SCAN single point (16 atoms, 63 k-points): 11 s on 4 vCPUs (Intel Xeon Platinum 8259CL).", "Our DFT code, HSE06 single point (16 atoms, 32 k-points): 27 s on 16 vCPUs (Intel Xeon).", "Our DFT code, r²SCAN single point with band energies (16 atoms, 108 k-points, bands at 4 k-points): 22 s on 4 vCPUs (Intel Xeon Platinum 8259CL).", "Our DFT code, r²SCAN DFPT Γ-point phonons, permittivity and Born charges with their ground state (16 atoms, 63 k-points, 63-point k-mesh for the density and further k-points of its own for the field's response): 81 s on 4 vCPUs (Intel Xeon 6975P-C).", "pydefect, finite-size charge corrections, 41 runs: 1 to 4 s each on 4 vCPUs, summing to 90 s.", "Its runs, timed or not, include those on the perfect crystal, and any on an element, but not those behind its hull of competing phases."]}}